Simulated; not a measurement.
{"material": "amorphous SiO₂/largely crystalline HfO₂ with an oxide layer of 50% Be and 50% V", "family": "dipole layers between amorphous silica and largely crystalline hafnia", "design": {"dopant": "V", "codopant": "Be", "share": 50}, "added_cations_1e14_per_cm2": {"Be": 3.63, "V": 3.63}, "method": "Learned potentials made this structure. NEP89 quenched the two films, and PET-MAD relaxed them, and then, with every mass set to 25 u, melted the middle of the stack at 5000 K, held it at 3200 K for 4.5 ps, cooled it to 1400 K in 9 ps and then to 100 K, and relaxed it. r²SCAN at 500 eV (PAW, Γ point, dipole correction) then relaxed it for up to 12 steps, towards 0.12 eV/Å. Atoms tagged 0 stayed where the potentials put them, and those tagged 2 moved as one body. The undoped stacks' and crystalline oxides' values were calculated beforehand in the DFT code, with the same PAW files. A threshold shift is the vacuum step of a blank, which is the same stack with a layer of HfO₂, less this stack's.", "check_against_measurements": "This method missed its check: for six elements, differences between mean shifts were 0.32 V off, where 0.25 was allowed and predicting no change gives 0.44. That supports a large change's direction, and not its size. The other quantities are unchecked. No measured shift was compared for Be. No measured shift was compared for V.", "limits": "There is no silicon channel, gate metal or fixed charge, and the layer was put at the interface by hand. The potentials have no explicit long-range electrostatics. PET-MAD's energies favour large dipoles more than r²SCAN's do, so it probably exaggerates differences between layers. The slab's free faces can set its gap. The melt's height is fixed by an assumed volume for each oxide, which the added thickness mostly repeats.", "note": "This is one small glass. Its step scatters from glass to glass by 0.6 to 1.2 V, depending on the layer, so only the mean of many is a prediction. A state's shares are as the DFT code divides it among the atoms, and another division would give other shares.", "zero_of_the_shifts": "The blank only adds HfO₂ to HfO₂, which should shift nothing, yet its vacuum step lies 0.26 ± 0.05 V from that of the stack with no layer, for an unknown cause. So the zero of these shifts is unsure by about that much, and those from the blank were mostly more negative than the measured ones.", "threshold_shift_of_all_cells_V": {"mean": 0.004, "standard_error": 0.084, "cells": 123, "mean_from_the_stack_with_no_layer": 0.261}, "r2SCAN": {"vacuum_step_hafnia_less_silica_eV": -0.54, "slab_gap_eV": 1.406, "highest_filled_state_shares": {"O": 0.96, "Si": 0.0, "Hf": 0.04, "Be": 0.0, "V": 0.0}, "lowest_empty_state_shares": {"O": 0.26, "Si": 0.0, "Hf": 0.03, "Be": 0.0, "V": 0.71}, "threshold_shift_V": -1.019, "largest_force_left_eV_per_angstrom": 0.107, "dopants": {"Be": {"effective_coordination_number": 3.09, "oxygen_bond_angstrom": 1.574, "share_of_its_oxygens_on_Si": 0.33, "share_of_its_oxygens_on_Hf": 0.5}, "V": {"effective_coordination_number": 3.95, "oxygen_bond_angstrom": 1.728, "share_of_its_oxygens_on_Si": 0.19, "share_of_its_oxygens_on_Hf": 0.62}}, "Si_O_Si_bridges": 43, "oxygens_on_one_Si": 10, "O_O_bonds": 0}, "structure_from_the_learned_potentials": {"cell_angstrom": [10.5, 10.5, 29.0], "elements": "O O Si O O O O Si Si O O Si O O O Si O O Si Si Si O O Si O O O Si O O Si Si O O O O O Si Si O O O Si Si O O Si O O Si O O O O O O O O O Si O Si Si O O O O Si Si O O Si O Hf O Hf O Hf Hf O O Hf Hf O O O O Hf O O O O O O O Hf O Hf O Hf O Hf O O Hf O O Hf O O O Hf O Hf O O O O O Hf O O O Hf O O O O Hf Hf O Hf Hf Hf O O O Hf O O O O O Hf O Be O O O O V O O O O O O O O Be Be Be O V V V", "tags": "0111010001010011100100100000110011000100101011101110101000011010111101111122111211212222112221121111121221112222222211111211121212211212222112221111111111111111111111", "positions_angstrom": [[2.293, 9.936, 7.27], [7.745, 0.474, 10.151], [3.964, 7.118, 11.972], [3.959, 6.43, 10.506], [10.026, 10.475, 7.476], [7.228, 7.754, 13.396], [7.614, 9.796, 6.167], [3.198, 8.731, 6.676], [0.568, 2.601, 8.744], [1.347, 2.534, 11.966], [9.346, 1.275, 5.379], [4.657, 10.241, 11.966], [1.461, 1.271, 8.751], [9.196, 4.045, 5.51], [7.749, 10.494, 14.368], [7.417, 6.6, 9.422], [5.139, 6.409, 12.832], [6.15, 9.936, 8.322], [1.002, 10.329, 8.17], [7.26, 4.256, 10.963], [3.392, 6.002, 7.552], [3.493, 7.612, 7.829], [7.356, 5.079, 12.449], [0.441, 7.893, 5.876], [5.853, 1.203, 6.361], [0.282, 7.858, 7.517], [1.754, 5.787, 7.619], [6.083, 5.442, 6.818], [6.709, 7.091, 10.838], [5.098, 0.314, 10.54], [0.398, 6.431, 8.328], [9.341, 2.633, 6.299], [5.7, 4.314, 10.518], [3.225, 4.048, 11.08], [2.081, 8.043, 5.604], [0.166, 2.857, 7.202], [4.703, 9.292, 6.194], [4.228, 4.864, 10.114], [6.062, 10.117, 6.706], [10.09, 9.16, 5.295], [5.53, 3.406, 17.362], [6.029, 2.026, 8.822], [0.72, 8.614, 14.573], [9.2, 10.286, 6.07], [0.498, 9.443, 9.489], [1.142, 3.851, 9.596], [9.928, 8.272, 9.982], [9.614, 5.577, 7.732], [0.889, 5.119, 11.963], [1.621, 3.884, 11.162], [9.735, 2.158, 9.559], [6.267, 6.156, 8.261], [2.642, 6.84, 12.825], [4.55, 5.86, 6.351], [3.392, 0.563, 12.489], [10.116, 6.56, 5.364], [7.469, 5.895, 6.045], [5.995, 3.833, 6.822], [8.076, 2.392, 7.279], [6.274, 0.554, 9.488], [4.236, 8.689, 11.835], [9.087, 5.544, 6.155], [8.827, 1.556, 10.724], [3.85, 4.76, 8.522], [9.534, 8.632, 11.471], [0.318, 7.228, 13.788], [8.073, 5.167, 9.896], [1.295, 6.079, 13.208], [6.465, 2.39, 7.304], [7.922, 2.837, 11.189], [0.322, 6.861, 9.862], [6.671, 6.595, 12.384], [6.342, 4.343, 20.064], [7.983, 5.365, 19.533], [4.62, 0.501, 21.696], [8.111, 1.763, 23.275], [6.734, 4.718, 15.121], [1.231, 5.676, 19.543], [1.508, 1.6, 16.569], [6.358, 2.914, 23.704], [4.099, 5.23, 18.157], [3.593, 9.676, 16.25], [9.858, 4.348, 22.172], [9.122, 4.045, 14.265], [4.619, 5.751, 21.69], [9.864, 0.472, 23.649], [1.108, 0.506, 21.691], [4.614, 7.01, 23.272], [7.436, 1.585, 16.672], [4.934, 8.983, 14.826], [9.867, 8.164, 23.702], [8.115, 8.479, 21.889], [4.616, 8.478, 21.883], [4.143, 5.253, 15.622], [6.189, 1.586, 19.08], [4.612, 1.763, 23.275], [4.554, 8.84, 17.896], [4.589, 3.537, 19.345], [8.916, 2.198, 19.204], [8.646, 10.335, 16.188], [8.038, 9.76, 18.008], [1.109, 1.764, 23.274], [1.062, 7.594, 19.2], [1.108, 3.23, 21.882], [1.111, 7.014, 23.269], [2.946, 9.684, 20.085], [6.3, 9.638, 19.913], [8.758, 2.855, 17.424], [6.368, 0.473, 23.646], [4.611, 3.225, 21.88], [2.861, 5.721, 23.634], [9.864, 9.6, 22.175], [8.107, 5.756, 21.692], [2.86, 4.344, 22.17], [8.109, 3.229, 21.884], [1.103, 5.754, 21.689], [1.606, 5.657, 17.46], [2.781, 4.462, 20.056], [6.12, 6.519, 17.043], [7.982, 0.508, 19.631], [4.759, 0.697, 17.108], [2.862, 8.161, 23.7], [6.91, 2.519, 13.642], [4.568, 0.202, 19.237], [9.948, 4.864, 19.885], [6.362, 5.721, 23.648], [7.157, 8.736, 15.974], [6.362, 8.163, 23.705], [1.678, 1.049, 13.206], [6.367, 9.596, 22.178], [8.12, 0.505, 21.693], [1.154, 9.503, 19.325], [6.531, 8.313, 18.04], [6.36, 4.348, 22.174], [0.74, 2.257, 14.632], [9.859, 2.915, 23.702], [2.862, 0.472, 23.642], [8.113, 7.011, 23.276], [2.86, 2.912, 23.7], [2.584, 0.726, 15.141], [9.827, 9.948, 20.01], [1.114, 8.48, 21.878], [9.858, 5.722, 23.644], [2.865, 9.596, 22.175], [2.152, 8.561, 15.309], [7.43, 3.872, 13.915], [5.951, 10.402, 12.955], [7.572, 7.194, 19.222], [9.644, 0.837, 11.92], [10.066, 9.081, 15.593], [0.115, 3.864, 14.909], [3.565, 1.901, 19.352], [0.643, 9.79, 13.336], [2.648, 3.206, 16.952], [10.059, 1.156, 16.841], [1.955, 10.395, 17.622], [10.492, 3.693, 16.595], [1.378, 5.017, 14.483], [7.982, 4.627, 17.697], [6.888, 1.086, 13.548], [9.952, 9.867, 12.199], [5.95, 1.784, 17.356], [8.53, 7.772, 9.151], [5.774, 4.981, 16.428], [6.567, 9.06, 14.369], [3.016, 4.89, 16.926]]}, "structure_after_r2SCAN": {"cell_angstrom": [10.5, 10.5, 29.0], "elements": "O O Si O O O O Si Si O O Si O O O Si O O Si Si Si O O Si O O O Si O O Si Si O O O O O Si Si O O O Si Si O O Si O O Si O O O O O O O O O Si O Si Si O O O O Si Si O O Si O Hf O Hf O Hf Hf O O Hf Hf O O O O Hf O O O O O O O Hf O Hf O Hf O Hf O O Hf O O Hf O O O Hf O Hf O O O O O Hf O O O Hf O O O O Hf Hf O Hf Hf Hf O O O Hf O O O O O Hf O Be O O O O V O O O O O O O O Be Be Be O V V V", "tags": "0111010001010011100100100000110011000100101011101110101000011010111101111122111211212222112221121111121221112222222211111211121212211212222112221111111111111111111111", "positions_angstrom": [[2.293, 9.936, 7.27], [7.642, 0.538, 10.259], [3.751, 7.128, 11.946], [3.76, 6.384, 10.505], [10.026, 10.475, 7.476], [6.973, 7.871, 13.335], [7.614, 9.796, 6.167], [3.198, 8.731, 6.676], [0.568, 2.601, 8.744], [1.141, 2.627, 11.955], [9.346, 1.275, 5.379], [4.333, 10.266, 11.851], [1.461, 1.271, 8.751], [9.196, 4.045, 5.51], [7.352, 10.548, 14.323], [7.369, 6.64, 9.422], [4.964, 6.446, 12.771], [6.15, 9.936, 8.322], [1.002, 10.329, 8.17], [7.2, 4.31, 10.988], [3.392, 6.002, 7.552], [3.493, 7.612, 7.829], [7.2, 5.175, 12.44], [0.441, 7.893, 5.876], [5.853, 1.203, 6.361], [0.282, 7.858, 7.517], [1.754, 5.787, 7.619], [6.083, 5.442, 6.818], [6.588, 7.157, 10.783], [4.946, 0.312, 10.465], [0.398, 6.431, 8.328], [9.341, 2.633, 6.299], [5.641, 4.325, 10.518], [3.153, 3.977, 11.066], [2.081, 8.043, 5.604], [0.166, 2.857, 7.202], [4.703, 9.292, 6.194], [4.149, 4.837, 10.131], [6.062, 10.117, 6.706], [10.09, 9.16, 5.295], [5.155, 3.408, 17.31], [6.029, 2.026, 8.822], [0.375, 8.574, 14.576], [9.2, 10.286, 6.07], [0.478, 9.448, 9.484], [1.094, 3.886, 9.56], [9.876, 8.286, 9.935], [9.614, 5.577, 7.732], [0.811, 5.189, 11.882], [1.535, 3.926, 11.141], [9.725, 2.127, 9.556], [6.267, 6.156, 8.261], [2.461, 6.887, 12.87], [4.55, 5.86, 6.351], [2.971, 0.502, 12.249], [10.116, 6.56, 5.364], [7.469, 5.895, 6.045], [5.995, 3.833, 6.822], [8.076, 2.392, 7.279], [6.205, 0.557, 9.506], [4.021, 8.687, 11.718], [9.087, 5.544, 6.155], [8.789, 1.609, 10.74], [3.85, 4.76, 8.522], [9.394, 8.638, 11.396], [0.054, 7.19, 13.747], [8.025, 5.229, 9.937], [1.105, 6.094, 13.193], [6.465, 2.39, 7.304], [7.962, 2.935, 11.218], [0.277, 6.882, 9.851], [6.49, 6.675, 12.331], [5.971, 4.358, 19.991], [7.624, 5.358, 19.466], [4.247, 0.512, 21.626], [7.739, 1.774, 23.205], [6.377, 4.725, 15.074], [0.86, 5.706, 19.482], [1.154, 1.593, 16.456], [5.985, 2.925, 23.634], [3.717, 5.223, 18.064], [3.236, 9.678, 16.207], [9.485, 4.359, 22.102], [8.794, 4.068, 14.197], [4.246, 5.762, 21.62], [9.492, 0.483, 23.579], [0.736, 0.517, 21.621], [4.241, 7.021, 23.202], [7.056, 1.581, 16.606], [4.547, 8.99, 14.739], [9.495, 8.174, 23.632], [7.742, 8.49, 21.819], [4.244, 8.488, 21.813], [3.778, 5.247, 15.536], [5.836, 1.567, 19.01], [4.24, 1.774, 23.205], [4.191, 8.852, 17.824], [4.205, 3.572, 19.298], [8.571, 2.182, 19.108], [8.283, 10.326, 16.134], [7.696, 9.748, 17.943], [0.737, 1.774, 23.204], [0.716, 7.628, 19.13], [0.736, 3.241, 21.812], [0.738, 7.025, 23.199], [2.584, 9.697, 20.017], [5.938, 9.622, 19.837], [8.387, 2.85, 17.335], [5.996, 0.484, 23.576], [4.239, 3.236, 21.81], [2.488, 5.732, 23.564], [9.492, 9.611, 22.105], [7.735, 5.767, 21.622], [2.488, 4.355, 22.1], [7.736, 3.24, 21.814], [0.731, 5.765, 21.619], [1.232, 5.668, 17.391], [2.406, 4.49, 19.979], [5.724, 6.511, 17.023], [7.631, 0.506, 19.569], [4.375, 0.726, 17.039], [2.489, 8.172, 23.63], [6.591, 2.584, 13.513], [4.197, 0.223, 19.183], [9.587, 4.873, 19.806], [5.99, 5.732, 23.578], [6.76, 8.744, 15.912], [5.989, 8.174, 23.635], [1.312, 1.037, 13.097], [5.995, 9.607, 22.108], [7.747, 0.516, 21.623], [0.792, 9.533, 19.272], [6.176, 8.323, 18.005], [5.988, 4.359, 22.104], [0.354, 2.249, 14.533], [9.487, 2.926, 23.632], [2.489, 0.482, 23.572], [7.741, 7.022, 23.206], [2.488, 2.923, 23.63], [2.22, 0.714, 15.017], [9.451, 9.945, 19.95], [0.741, 8.491, 21.808], [9.486, 5.733, 23.574], [2.492, 9.607, 22.105], [1.776, 8.527, 15.36], [7.114, 3.909, 13.893], [5.519, 10.497, 12.951], [7.249, 7.189, 19.133], [9.644, 0.842, 11.916], [9.656, 9.019, 15.529], [-0.215, 3.87, 14.836], [3.208, 1.919, 19.3], [0.357, 9.732, 13.356], [2.269, 3.201, 16.862], [9.692, 1.157, 16.724], [1.59, 10.432, 17.555], [10.136, 3.69, 16.514], [1.103, 4.99, 14.437], [7.608, 4.612, 17.633], [6.483, 1.15, 13.517], [9.77, 9.824, 12.192], [5.575, 1.786, 17.315], [8.483, 7.793, 9.094], [5.396, 4.979, 16.379], [6.186, 9.112, 14.318], [2.628, 4.891, 16.835]]}, "run_times": ["melt and quench of 2 cells with the learned potential PET-MAD, 64 runs (166 atoms): 1,975 to 5,824 s each on 4 vCPUs (AMD EPYC, Intel Xeon).", "r²SCAN relaxation, 127 runs (166 atoms): 112 to 1,187 s each on 16 vCPUs (AMD EPYC, Intel Xeon).", "HSE06 single point, 4 runs (166 atoms): 580 to 856 s each on 16 vCPUs (AMD EPYC, Intel Xeon)."]}